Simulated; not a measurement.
{"formula": "Mo5CoRh6", "space_group": "Immm", "property": "Bader charges", "method": {"name": "r²SCAN, with Bader's analysis of the density", "program": "our DFT code", "known_error": "In our tests on over 100 crystals, our DFT code's and VASP's mean charges of an element differed by 0.01 e in the median, and by about 0.3 e at most, in perchlorates, where our DFT code's match a calculation with all the electrons."}, "notes": ["Sites are numbered by element in the order of the structure's list, and are given only where an element's atoms differ by 0.05 e or more.", "A Bader charge is not an oxidation state: in a salt it's usually smaller, and in an alloy it also counts how the atoms share the space.", "Our own script averages the atoms' charges, and gives any maximum of the density on a bond between two like atoms of a non-metal or metalloid to those atoms.", "Electrons between the atoms, as in an electride, count as an atom's unless the density has a maximum there.", "The remaining notes are on the crystal's structure and ground state.", "r²SCAN puts the magnetic metals Cr, Fe and Co too low in energy beside many of their compounds, so one that has been made can seem unstable, most of all where that element is among its competing phases.", "r²SCAN can give a metal moments that are too large, or that the real one lacks, and can choose the wrong order."], "caution": "The crystal's structure or ground state is in some doubt; see the notes after the results.", "values": {"mean_charges_e": {"Mo": 0.72, "Co": 0.19, "Rh": -0.63}, "charges_of_unlike_sites_e": {"Mo1": 0.67, "Mo2": 0.8, "Mo3": 0.66}, "mean_basin_volumes_Å3": {"Mo": 13.3, "Co": 11.1, "Rh": 15.4}}, "structure": {"cell": {"a": 3.838, "b": 7.694, "c": 11.527}, "sites": [["Mo", "2a", 0, 0, 0], ["Mo", "4i", 0, 0, 0.334], ["Mo", "4j", 0.5, 0, 0.1655], ["Co", "2d", 0.5, 0, 0.5], ["Rh", "4h", 0, 0.2428, 0.5], ["Rh", "8l", 0, 0.2513, 0.1667]], "relaxed_in": "r²SCAN", "starting_structure": "a calculated one from the Alexandria database"}, "ground_state": {"method": "r²SCAN", "program": "our DFT code", "energy_above_hull_meV_per_atom": 60, "magnetic_order": "ferromagnetic", "kind_of_order_is_decided_in_this_method": false}, "notes_on_the_results": {"notes": ["The remaining notes are on the crystal's structure and ground state.", "The magnetic order is undecided, since the lowest states are too close to rank with confidence."]}, "run_times": {"this_property": ["Our DFT code, r²SCAN single point with Bader charges (12 atoms, 540 k-points, spin-polarised): 38 s on 16 vCPUs (AMD EPYC)."]}}